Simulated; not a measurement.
{"material": "amorphous SiO₂/largely crystalline HfO₂ with an oxide layer of 50% Rb and 50% Tb", "family": "dipole layers between amorphous silica and largely crystalline hafnia", "design": {"dopant": "Rb", "codopant": "Tb", "share": 50}, "added_cations_1e14_per_cm2": {"Rb": 3.63, "Tb": 3.63}, "method": "Learned potentials made this structure. NEP89 quenched the two films, and PET-MAD relaxed them, and then, with every mass set to 25 u, melted the middle of the stack at 5000 K, held it at 3200 K for 4.5 ps, cooled it to 1400 K in 9 ps and then to 100 K, and relaxed it. r²SCAN in our DFT code at 500 eV (PAW, Γ point, dipole correction) then relaxed it for up to 12 steps, towards 0.12 eV/Å. Atoms tagged 0 stayed where the potentials put them, and those tagged 2 moved as one body. The undoped stacks' and crystalline oxides' values were calculated beforehand in our DFT code, with the same PAW files. A threshold shift is the vacuum step of a blank, which is the same stack with a layer of HfO₂, less this stack's. The learned potential is poor for open 4f shells, so it melted Y in place of Tb, and only the DFT relaxation tells the two apart. There Tb is trivalent, with its 4f electrons held in the core, so their levels are left out of the gap.", "check_against_measurements": "This method missed its check: for six elements, differences between mean shifts were 0.32 V off, where 0.25 was allowed and predicting no change gives 0.44. That supports a large change's direction, and not its size. The other quantities are unchecked. No measured shift was compared for Rb. No measured shift was compared for Tb.", "limits": "There is no silicon channel, gate metal or fixed charge, and the layer was put at the interface by hand. The potentials have no explicit long-range electrostatics. PET-MAD's energies favour large dipoles more than r²SCAN's do, so it probably exaggerates differences between layers. The slab's free faces can set its gap. The melt's height is fixed by an assumed volume for each oxide, which the added thickness mostly repeats.", "note": "This is one small glass. Its step scatters from glass to glass by 0.6 to 1.2 V, depending on the layer, so only the mean of many is a prediction. A state's shares are as our DFT code divides it among the atoms, and another division would give other shares.", "caution": "Some of these results are doubtful; see the notes after them.", "zero_of_the_shifts": "The blank only adds HfO₂ to HfO₂, which should shift nothing, yet its vacuum step lies 0.26 ± 0.05 V from that of the stack with no layer, for an unknown cause. So the zero of these shifts is unsure by about that much, and those from the blank were mostly more negative than the measured ones.", "threshold_shift_of_all_cells_V": {"mean": -1.155, "standard_error": 0.095, "cells": 125, "mean_from_the_stack_with_no_layer": -0.887}, "r2SCAN": {"vacuum_step_hafnia_less_silica_eV": -0.627, "slab_gap_eV": 3.741, "highest_filled_state_shares": {"O": 0.94, "Si": 0.01, "Hf": 0.03, "Rb": 0.01, "Tb": 0.01}, "lowest_empty_state_shares": {"O": 0.4, "Si": 0.0, "Hf": 0.6, "Rb": 0.0, "Tb": 0.0}, "threshold_shift_V": -0.341, "largest_force_left_eV_per_angstrom": 0.254, "dopants": {"Rb": {"effective_coordination_number": 6.43, "oxygen_bond_angstrom": 3.03, "share_of_its_oxygens_on_Si": 0.75, "share_of_its_oxygens_on_Hf": 0.54}, "Tb": {"effective_coordination_number": 4.83, "oxygen_bond_angstrom": 2.246, "share_of_its_oxygens_on_Si": 0.63, "share_of_its_oxygens_on_Hf": 0.47}}, "Si_O_Si_bridges": 38, "oxygens_on_one_Si": 20, "O_O_bonds": 0}, "structure_from_the_learned_potentials": {"cell_angstrom": [10.5, 10.5, 30.0], "elements": "O O O Si O O Si O O Si Si Si O O Si Si O Si O Si O Si Si Si O O Si O Si O O O Si Si O O Si O O Si O O Si O O O O O O O O O O Si O Si Si O O Si O O O O O O O O Si O O O O Hf Hf O O O O O O O O Hf Hf O O Hf O O O Hf O O O O Hf Hf O O O O Hf O Hf O O O Hf O Hf Hf O O O O O Hf Hf Hf O O O Hf Hf O O Hf O Hf O O O Hf O Hf O O O O Hf O Hf O Rb Rb Tb O O Tb O O O O Rb Tb Tb O Rb O", "tags": "0110111100111100010000100000110111010111101111010000110011100111100010102121122122212112121111111122221112222122121112211221221112222211211222111111111111111111", "positions_angstrom": [[9.99, 1.163, 5.686], [7.425, 4.024, 10.82], [6.51, 1.276, 11.003], [6.334, 0.602, 7.476], [10.412, 8.51, 9.674], [8.27, 1.365, 16.195], [9.099, 2.514, 16.988], [8.519, 9.855, 10.951], [8.33, 4.993, 8.179], [7.31, 4.896, 9.443], [10.311, 2.352, 9.625], [5.608, 7.51, 10.125], [6.138, 8.701, 11.131], [10.164, 3.874, 10.15], [10.016, 8.405, 8.067], [2.273, 7.023, 7.296], [2.165, 5.665, 6.398], [4.568, 9.712, 16.47], [5.89, 4.426, 8.762], [10.462, 2.546, 6.475], [2.137, 4.033, 8.467], [7.879, 7.685, 6.253], [6.537, 8.724, 12.735], [8.198, 4.75, 6.562], [9.816, 9.944, 7.566], [5.176, 10.099, 6.924], [4.969, 8.501, 7.146], [7.59, 0.715, 6.458], [9.249, 7.029, 12.743], [3.403, 7.06, 15.005], [8.616, 7.689, 7.69], [10.29, 8.199, 12.244], [0.131, 4.828, 11.353], [10.011, 9.303, 11.088], [2.608, 6.528, 8.821], [0.326, 4.114, 12.79], [9.007, 10.452, 6.241], [6.853, 6.449, 9.857], [3.706, 4.175, 10.464], [7.688, 0.579, 10.224], [8.205, 2.748, 13.257], [3.49, 7.952, 6.702], [3.944, 8.218, 13.983], [3.173, 9.303, 17.178], [8.932, 1.6, 9.949], [5.675, 3.207, 12.785], [8.546, 9.016, 5.489], [9.468, 5.952, 11.512], [6.987, 0.029, 8.841], [0.841, 7.789, 7.345], [8.214, 6.169, 5.719], [1.482, 3.083, 6.114], [4.298, 6.884, 10.815], [7.166, 3.765, 12.452], [6.249, 7.796, 6.408], [5.566, 3.624, 7.363], [2.635, 5.028, 9.672], [6.715, 10.11, 13.52], [1.221, 1.841, 10.185], [2.477, 4.132, 6.883], [10.492, 2.224, 8.058], [8.165, 3.019, 18.314], [2.676, 10.002, 10.067], [0.611, 10.378, 11.596], [5.398, 7.774, 13.448], [5.664, 2.043, 7.676], [4.088, 3.887, 6.735], [4.992, 8.235, 8.735], [1.952, 0.618, 10.96], [6.736, 4.058, 6.315], [1.525, 5.56, 10.823], [9.41, 3.754, 6.132], [3.576, 0.346, 22.497], [8.68, 0.416, 20.404], [2.163, 5.602, 22.982], [2.52, 3.821, 18.852], [2.618, 7.227, 18.661], [8.784, 2.104, 24.462], [8.786, 9.1, 24.463], [5.69, 8.709, 17.128], [1.048, 0.353, 22.697], [6.299, 3.854, 22.697], [0.726, 9.103, 24.509], [2.236, 7.429, 16.581], [10.08, 0.352, 24.089], [10.456, 4.148, 19.465], [0.67, 8.533, 16.703], [2.164, 9.102, 22.982], [1.403, 5.68, 16.952], [8.785, 5.604, 24.464], [9.869, 9.376, 20.047], [8.702, 3.682, 20.3], [5.311, 3.183, 19.217], [7.496, 9.17, 20.894], [8.02, 5.545, 20.731], [7.597, 7.688, 18.744], [3.663, 7.256, 20.43], [6.217, 1.952, 17.925], [8.827, 7.347, 22.504], [3.534, 9.1, 24.455], [8.828, 0.348, 22.506], [0.726, 2.103, 24.51], [9.298, 4.392, 14.126], [4.828, 8.856, 20.282], [1.281, 5.541, 18.903], [6.3, 0.355, 22.696], [3.574, 3.85, 22.499], [1.046, 3.852, 22.694], [4.827, 7.352, 24.084], [10.466, 6.968, 19.399], [7.416, 9.103, 22.99], [2.162, 2.103, 22.982], [9.732, 6.378, 14.137], [5.974, 2.103, 24.51], [4.861, 5.742, 20.145], [7.566, 0.325, 18.709], [7.537, 2.132, 20.914], [4.827, 0.351, 24.082], [10.08, 3.852, 24.088], [1.132, 2.313, 19.203], [2.706, 2.124, 20.842], [1.049, 7.352, 22.696], [6.301, 7.354, 22.699], [3.913, 3.97, 20.319], [4.827, 3.852, 24.083], [5.974, 5.602, 24.511], [9.348, 3.775, 15.973], [6.321, 9.247, 18.994], [2.341, 9.047, 20.822], [7.414, 2.104, 22.989], [3.532, 2.1, 24.452], [3.534, 5.604, 24.454], [0.727, 5.601, 24.508], [10.08, 7.352, 24.088], [6.122, 3.033, 16.293], [8.775, 7.486, 20.283], [3.576, 7.348, 22.497], [5.018, 0.527, 19.073], [0.049, 2.0, 17.537], [8.825, 3.851, 22.506], [7.415, 5.603, 22.991], [5.974, 9.105, 24.51], [3.529, 0.213, 20.322], [7.569, 5.09, 13.303], [8.451, 8.556, 15.946], [3.416, 4.87, 13.324], [1.067, 9.047, 18.836], [2.014, 0.516, 19.005], [2.983, 1.305, 11.989], [2.489, 8.008, 10.828], [4.171, 9.567, 14.871], [7.878, 7.812, 12.905], [2.823, 8.458, 12.871], [2.323, 5.603, 20.833], [6.152, 5.553, 17.483], [6.644, 1.563, 14.695], [4.658, 2.31, 11.071], [5.292, 0.673, 16.449], [1.49, 0.17, 14.584], [10.093, 1.876, 20.419]]}, "structure_after_r2SCAN": {"cell_angstrom": [10.5, 10.5, 30.0], "elements": "O O O Si O O Si O O Si Si Si O O Si Si O Si O Si O Si Si Si O O Si O Si O O O Si Si O O Si O O Si O O Si O O O O O O O O O O Si O Si Si O O Si O O O O O O O O Si O O O O Hf Hf O O O O O O O O Hf Hf O O Hf O O O Hf O O O O Hf Hf O O O O Hf O Hf O O O Hf O Hf Hf O O O O O Hf Hf Hf O O O Hf Hf O O Hf O Hf O O O Hf O Hf O O O O Hf O Hf O Rb Rb Tb O O Tb O O O O Rb Tb Tb O Rb O", "tags": "0110111100111100010000100000110111010111101111010000110011100111100010102121122122212112121111111122221112222122121112211221221112222211211222111111111111111111", "positions_angstrom": [[9.99, 1.163, 5.686], [7.37, 4.021, 10.798], [6.485, 1.177, 11.065], [6.334, 0.602, 7.476], [10.454, 8.457, 9.657], [8.018, 1.144, 15.826], [8.836, 2.231, 16.688], [8.61, 9.904, 10.887], [8.33, 4.993, 8.179], [7.31, 4.896, 9.443], [10.194, 2.45, 9.605], [5.657, 7.427, 10.09], [6.089, 8.667, 11.062], [10.018, 3.994, 10.026], [10.016, 8.405, 8.067], [2.273, 7.023, 7.296], [2.165, 5.665, 6.398], [4.267, 9.476, 16.126], [5.89, 4.426, 8.762], [10.462, 2.546, 6.475], [2.137, 4.033, 8.467], [7.879, 7.685, 6.253], [6.41, 8.565, 12.682], [8.198, 4.75, 6.562], [9.816, 9.944, 7.566], [5.176, 10.099, 6.924], [4.969, 8.501, 7.146], [7.59, 0.715, 6.458], [9.199, 7.038, 12.724], [3.01, 6.9, 14.51], [8.616, 7.689, 7.69], [10.156, 8.308, 12.357], [0.072, 4.852, 11.277], [10.062, 9.259, 11.068], [2.608, 6.528, 8.821], [0.17, 4.055, 12.679], [9.007, 10.452, 6.241], [6.931, 6.466, 9.808], [3.734, 4.098, 10.416], [7.678, 0.584, 10.228], [8.103, 2.686, 13.136], [3.49, 7.952, 6.702], [3.727, 8.058, 13.622], [2.862, 9.014, 16.791], [8.807, 1.7, 9.879], [5.56, 3.1, 12.684], [8.546, 9.016, 5.489], [9.476, 6.041, 11.45], [6.987, 0.029, 8.841], [0.841, 7.789, 7.345], [8.214, 6.169, 5.719], [1.482, 3.083, 6.114], [4.317, 6.798, 10.668], [7.038, 3.708, 12.394], [6.249, 7.796, 6.408], [5.566, 3.624, 7.363], [2.652, 5.008, 9.701], [6.557, 9.925, 13.48], [1.024, 1.99, 10.364], [2.477, 4.132, 6.883], [10.492, 2.224, 8.058], [7.876, 2.671, 18.001], [3.062, 10.663, 10.082], [0.818, 10.221, 11.396], [5.24, 7.591, 13.285], [5.664, 2.043, 7.676], [4.088, 3.887, 6.735], [4.992, 8.235, 8.735], [1.945, 0.858, 11.051], [6.736, 4.058, 6.315], [1.521, 5.447, 10.814], [9.41, 3.754, 6.132], [3.244, 0.007, 22.107], [8.364, 0.088, 20.023], [1.832, 5.264, 22.592], [2.2, 3.495, 18.452], [2.269, 6.918, 18.25], [8.453, 1.765, 24.072], [8.455, 8.761, 24.073], [5.377, 8.451, 16.761], [0.717, 0.014, 22.307], [5.968, 3.515, 22.307], [0.395, 8.765, 24.119], [1.897, 7.168, 16.154], [9.748, 0.013, 23.699], [10.146, 3.811, 19.06], [0.344, 8.259, 16.326], [1.833, 8.763, 22.592], [1.147, 5.37, 16.501], [8.454, 5.265, 24.074], [9.531, 9.024, 19.692], [8.407, 3.353, 19.94], [4.992, 2.871, 18.908], [7.152, 8.848, 20.505], [7.699, 5.21, 20.348], [7.272, 7.366, 18.363], [3.299, 6.924, 20.033], [5.911, 1.66, 17.628], [8.496, 7.008, 22.115], [3.203, 8.761, 24.065], [8.496, 0.009, 22.116], [0.394, 1.764, 24.12], [9.168, 4.324, 14.032], [4.473, 8.514, 19.88], [0.955, 5.213, 18.457], [5.969, 0.016, 22.307], [3.243, 3.511, 22.109], [0.715, 3.514, 22.304], [4.496, 7.014, 23.694], [10.125, 6.618, 18.978], [7.084, 8.765, 22.6], [1.831, 1.765, 22.592], [9.631, 6.31, 14.088], [5.642, 1.764, 24.12], [4.507, 5.429, 19.735], [7.272, -0.018, 18.314], [7.216, 1.792, 20.523], [4.496, 0.013, 23.692], [9.748, 3.513, 23.698], [0.831, 1.987, 18.866], [2.367, 1.801, 20.463], [0.718, 7.013, 22.306], [5.969, 7.015, 22.309], [3.567, 3.662, 19.941], [4.496, 3.513, 23.693], [5.643, 5.263, 24.121], [9.147, 3.581, 15.829], [6.001, 8.927, 18.642], [2.003, 8.712, 20.438], [7.083, 1.765, 22.599], [3.201, 1.762, 24.063], [3.203, 5.265, 24.064], [0.396, 5.262, 24.119], [9.748, 7.013, 23.698], [5.82, 2.804, 16.044], [8.449, 7.143, 19.889], [3.245, 7.009, 22.108], [4.738, 0.215, 18.769], [-0.235, 1.62, 17.194], [8.493, 3.512, 22.116], [7.084, 5.264, 22.601], [5.643, 8.766, 24.12], [3.209, -0.125, 19.95], [7.421, 5.016, 13.279], [8.154, 8.652, 15.721], [3.069, 4.351, 13.396], [0.738, 8.725, 18.47], [1.723, 0.194, 18.626], [2.804, 1.55, 12.219], [2.857, 8.407, 10.342], [3.881, 9.396, 14.528], [7.748, 7.672, 12.823], [2.807, 8.458, 12.379], [1.97, 5.278, 20.428], [5.868, 5.316, 17.071], [6.384, 1.457, 14.376], [4.548, 2.138, 10.939], [4.955, 0.448, 16.161], [1.177, 0.114, 14.639], [9.785, 1.546, 20.072]]}, "notes_on_the_results": {"known_limit": "Where our DFT code holds a lanthanide's 4f shell in the core, it uses pslibrary's PAW files with an added f projector. That projector was set by agreement with VASP, so a repeat in VASP isn't wholly independent. "}, "run_times": ["melt and quench of 2 cells with the learned potential PET-MAD, 64 runs (160 atoms): 2,003 to 4,885 s each on 4 vCPUs (AMD EPYC, Intel Xeon).", "r²SCAN relaxation in our DFT code, 125 runs (160 atoms): 117 to 984 s each on 16 vCPUs (AMD EPYC, Intel Xeon).", "HSE06 single point in our DFT code, 4 runs (160 atoms): 508 to 634 s each on 16 vCPUs (AMD EPYC)."]}